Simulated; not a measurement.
{"formula": "AuAsO3", "space_group": "C2/m", "property": "Seebeck coefficient against doping and temperature", "of": {"carriers": "electrons"}, "method": {"name": "Boltzmann equation at a constant relaxation time, on r²SCAN's bands with spin–orbit coupling", "program": "The DFT code and BoltzTraP2 26.3.1", "known_error": "In our tests on six undoped semimetals at 300 K, it had the wrong sign in four, and missed the measured coefficients by 9 to 177 μV/K. In later tests with the DFT code on ScAs and WSi₂, whose bands overlap by over 1 eV, it had the right signs, and missed their small coefficients by up to 7 μV/K. In our tests on 18 doped crystals with gaps under 1 eV in r²SCAN, it missed 76 measured coefficients by 24 μV/K in the median, and nine in ten by under 100."}, "notes": ["BoltzTraP2 interpolated the bands from 485 k-points that symmetry leaves distinct, and misses further points near the edges by about 1 meV.", "Each mass is that of one parabolic band with as many electrons and the same conductivity or Seebeck coefficient. Those are of the electrons alone, and count the undoped crystal's own among them.", "The values without an axis are for grains of all orientations side by side. In so low a symmetry the axes are the conductivity's principal ones, which are found anew at each doping and temperature.", "While one sign of carrier conducts, the coefficient depends on how the relaxation time changes with energy, and not on its length. The second set of values has scattering in proportion to the density of states, which in doped crystals missed measurements by more, nearly always falling short, and sometimes had the wrong sign. Among undoped semimetals it had the measured sign in CoSi, NbP, NbAs, TaAs and ScAs, but on r²SCAN's bands not in Fe₂VAl.", "Doping only moves the Fermi level in the static crystal's bands, which is crude at 10²¹ per cm³. Phonon drag and polarons are left out, and whether the crystal can be so doped or so heated isn't calculated."], "caution": "Some of these results are doubtful; see the notes after them.", "structure": {"cell": {"a": 4.976, "b": 8.406, "c": 6.325, "beta": 104.47}, "sites": [["Au", "4g", 0, 0.1719, 0], ["As", "4h", 0, 0.3397, 0.5], ["O", "4i", 0.4386, 0, 0.6721], ["O", "8j", 0.1333, 0.1871, 0.3377]], "relaxed_in": "r²SCAN", "starting_structure": "a calculated one from the Open Quantum Materials Database"}, "values": {"net_doping_per_cm3": [1e+18, 1e+19, 1e+20, 1e+21], "seebeck_coefficient_microvolt_per_K": {"300 K": [-3, -16, -80, -18], "600 K": [-10, -15, -57, -36], "900 K": [-21, -24, -50, -54]}, "seebeck_coefficient_with_scattering_by_density_of_states_microvolt_per_K": {"300 K": [-15, -19, -51, -8], "600 K": [-59, -62, -84, -18], "900 K": [-83, -84, -93, -31]}, "seebeck_coefficient_by_axis_microvolt_per_K": {"best conducting": {"300 K": [-8, -22, -72, -19], "600 K": [-16, -21, -59, -38], "900 K": [-38, -40, -62, -57]}, "second": {"300 K": [19, 10, -75, -17], "600 K": [10, 5, -38, -35], "900 K": [6, 3, -22, -52]}, "third": {"300 K": [-31, -48, -118, -16], "600 K": [-24, -31, -82, -34], "900 K": [-17, -21, -53, -52]}}, "conductivity_over_relaxation_time_1e18_per_ohm_m_s": {"300 K": [4.9, 5.0, 7.2, 46], "600 K": [9.4, 9.4, 10, 45], "900 K": [14, 14, 15, 45]}, "conductivity_over_relaxation_time_by_axis_1e18_per_ohm_m_s": {"best conducting": {"300 K": [8.3, 8.5, 12, 75], "600 K": [15, 15, 17, 75], "900 K": [21, 22, 23, 74]}, "second": {"300 K": [4.4, 4.4, 5.7, 31], "600 K": [8.0, 8.0, 8.4, 31], "900 K": [11, 11, 12, 31]}, "third": {"300 K": [1.9, 2.0, 3.6, 30], "600 K": [4.9, 5.0, 5.8, 30], "900 K": [8.3, 8.4, 9.0, 29]}}, "undoped_seebeck_coefficient_microvolt_per_K": {"300 K": -1, "600 K": -10, "900 K": -21}, "undoped_seebeck_coefficient_with_scattering_by_density_of_states_microvolt_per_K": {"300 K": -15, "600 K": -59, "900 K": -83}, "undoped_seebeck_coefficient_by_axis_microvolt_per_K": {"best conducting": {"300 K": -6, "600 K": -16, "900 K": -37}, "second": {"300 K": 20, "600 K": 11, "900 K": 6}, "third": {"300 K": -29, "600 K": -23, "900 K": -17}}, "undoped_conductivity_over_relaxation_time_1e18_per_ohm_m_s": {"300 K": 4.9, "600 K": 9.4, "900 K": 14}, "undoped_conductivity_over_relaxation_time_by_axis_1e18_per_ohm_m_s": {"best conducting": {"300 K": 8.3, "600 K": 15, "900 K": 21}, "second": {"300 K": 4.4, "600 K": 8.0, "900 K": 11}, "third": {"300 K": 1.9, "600 K": 4.9, "900 K": 8.3}}, "undoped_carriers_of_each_sign_per_cm3": {"300 K": 3.3e+19, "600 K": 9.1e+19, "900 K": 1.6e+20}, "fermi_level_above_the_conduction_band_bottom_eV": {"300 K": [0.03, 0.03, 0.08, 0.42], "600 K": [0.04, 0.04, 0.07, 0.41], "900 K": [0.05, 0.05, 0.08, 0.41]}, "conductivity_mass_in_electron_masses": {"300 K": [0.35, 0.36, 0.45, 0.62], "600 K": [0.5, 0.5, 0.53, 0.62], "900 K": [0.55, 0.55, 0.56, 0.63]}, "seebeck_mass_in_electron_masses": {"300 K": [0.82, 0.83, 0.93, 0.6], "600 K": [0.88, 0.88, 0.88, 0.61], "900 K": [0.81, 0.81, 0.8, 0.63]}, "highest_power_factor_over_relaxation_time_1e10_W_per_m_K2_s": {"300 K": 5.8, "600 K": 11, "900 K": 16}, "doping_at_that_power_factor_per_cm3": {"300 K": 2e+20, "600 K": 4e+20, "900 K": 6e+20}, "seebeck_coefficient_at_that_power_factor_microvolt_per_K": {"300 K": -74, "600 K": -76, "900 K": -76}, "overlap_of_these_bands_eV": 0.04}, "ground_state": {"method": "r²SCAN", "program": "dft", "energy_above_hull_meV_per_atom": 57, "magnetic_order": "none"}, "notes_on_the_results": {"notes": ["The undoped crystal's own electrons and holes change the coefficient by 10 μV/K or more up to 10²⁰ per cm³ at 300 K, up to 10²⁰ at 600 K and up to 10²⁰ at 900 K, and the second set's often at heavier doping and lower temperature too. Those values hang on the overlap, and on giving electrons and holes the same relaxation time. r²SCAN can close a real gap. HSE06 gives these bands a gap of 0.30 eV.", "The bands have an overlap of 0.04 eV, against an overlap of 0.06 eV without spin–orbit coupling. A narrow gap or an overlap can change much with the method, and these results with it.", "Within 0.3 eV of their bottom, the conduction bands have minima at a point near k = (0.14, 0, 0) (2 valleys). Here k is in the reciprocal axes of the conventional cell. Valleys with a barrier of under 15 meV between them count as one.", "If the real crystal has a gap, even HSE06 may leave it too narrow or closed, since the structure was relaxed without one, which can move the bonds that set it.", "The undoped values hang on the overlap, and the coefficient above all on the assumption that electrons and holes have the same relaxation time.", "The highest power factor is sought among the dopings of 10¹⁷ to 10²¹ per cm³ that give the coefficient the carriers' own sign, and leave the Fermi level within 0.5 eV of the overlap. At 300, 600 and 900 K its coefficient is under 100 μV/K in size, so the carriers' own conduction of heat would leave a poor thermoelectric.", "The remaining notes are on the crystal's structure and ground state.", "The ground state's bands, in r²SCAN, touch or overlap only slightly, and that functional can close a real gap."]}, "run_times": {"this_property": ["r²SCAN+SOC single point with band energies, 4 runs (10 atoms, 420 k-points): from 25 s (bands at 76 k-points) to 47 s (bands at 229 k-points) on 16 vCPUs (Intel Xeon), summing to 2.4 min.", "BoltzTraP2, band interpolation and Boltzmann transport (10 atoms, 2 bands, 485 irreducible k-points): 26 s on 4 vCPUs (Intel Xeon).", "BoltzTraP2, band interpolation and search for valleys (10 atoms, 2 bands, 485 irreducible k-points): 25 s on 4 vCPUs (Intel Xeon).", "Together these used 42 vCPU-minutes."]}}